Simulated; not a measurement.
{"step": "Mo(N(CH3)2)4* → Mo(N(CH3)2)3* + N(CH3)2*", "covered_by": "CO*, 11 in the cell, or 6.6 a nm²", "face": "Mo(321)", "about": "Part of a network of reactions for the thermal atomic layer deposition of Mo on itself. The slab was cut from the crystal at rev-vdW-DF2's lattice (a = 3.149 Å), and is 8.2 Å thick, with its lowest 45% of atoms held. It has narrow (110) terraces, between close-packed steps. In rev-vdW-DF2's tests of this slab with Cl, CO and an adatom, a finer k-mesh than the energies' moved an energy of adsorption by up to 0.02 eV (0.9%), a wider cell (where the site was the same) by 0.010 eV (0.5%), and more held layers by 0.007 eV (0.4%), where the percentages are of those energies' mean size.", "method": "Plane-wave PAW DFT in our DFT code. rev-vdW-DF2 made the structures and vibrations, from starts that learned potentials proposed, and r²SCAN+rVV10, optB88-vdW and RPBE are single points on those structures. optB88-vdW is close kin to rev-vdW-DF2, so their agreement shows little. RPBE has no dispersion, so it binds large fragments too weakly, to the slab and to each other. A star marks what is adsorbed. Energies are electronic, with no zero-point energy unless they say so. PET-MAD ran with D3 dispersion. The slab is Mo99, with its lowest 45 atoms held, in a cell of 1.67 nm² by 27.5 Å, with a dipole correction. Its k-mesh is 2×2 shifted for structures and 2×2 shifted for energies, which are extrapolated from a Gaussian smearing of 0.2 eV. Each energy had a search for lower electronic states. rev-vdW-DF2's also tested for a magnet, and the other methods have spin only where it found one. In a bond or a structure the slab's atoms are marked (s) and the layer's (l), and z is from the slab's highest atom under the layer alone. Atoms count as bonded within 1.22 times the sum of their covalent radii plus 0.1 Å, and hollows of different stacking aren't told apart. Wavenumbers are with the slab held still, so by the reduced mass the stretch of a bond to one of its atoms is too low, by up to about half where that atom is much the lighter. The layer is held still too, so the stretch of a heavy atom's bond to one of its light atoms can be several times too low. The layer's copies are spectators, and whatever the equation names is added to them. Every structure has that same count, which stay whole on the slab but are arranged anew, and its energy is taken against the layer alone, as its own search arranged it, which needn't be the lowest way. What is added can squeeze the spectators into the rest of a small cell, which can cost more than on a wide face at this coverage. Only a metal atom that is added, bare or in a complex, may bond to spectators, and not if one of its ligands is their like. Any other bond to one counts as another species, and so as another step. Whether such a layer would form, or last at a process's temperature, isn't tested here. Each reactant and product is at its lowest found, in a cell of its own with the whole layer. But Mo(N(CH3)2)4* was sought by landing the free molecule, so a lower form may lie behind a barrier. A path may pass through such a form, and the values still count from the given one.", "the_layer_alone_in_rev-vdW-DF2": {"copies_by_their_bonds": {"C to 4 Mo; O to 1 Mo": 5, "C to 3 Mo; O to 2 Mo": 4, "C to 2 Mo; O to 1 Mo": 1, "C to 3 Mo; O to 1 Mo": 1}}, "search": "The learned potential PET-MAD began 18 scans and 40 guesses with the bonds half made, tried tops in 64 further arrangements of the spectators, and refined the lowest. DFT tried 2 of its lowest paths, and a lower one may exist. Moves between sites, of the spectators too, are taken to be faster than the step.", "known_errors": ["Against 15 barriers of small molecules on Ru, Rh, Ir and NiAl, derived from measurements (three are those of functionals that match molecular beams, one of them RPBE), the mean absolute error was 0.41 eV (46% of the mean size) in rev-vdW-DF2, 0.50 (55%) in r²SCAN+rVV10, 0.35 (39%) in optB88-vdW and 0.16 (18%) in RPBE. On average rev-vdW-DF2 put the 7 from the gas 0.56 eV (77%) too low, the 5 splittings on the surface 0.29 eV (31%) too low and the 3 recombinations 0.28 eV (22%) too high. In rev-vdW-DF2, 29 differences between them of over 0.2 eV (0.87 on average) were 58% off, and 86% had the right sign. So rev-vdW-DF2 missed our pass mark (0.2 eV and 25%, with differences under 50% off and 85% right in sign). RPBE met it. Trends between faces are barely tested. No measured case had a halogen, a precursor or a large ligand, or was on Mo or a silicide.", "In all 26 whole reactions that were checked against tabulated enthalpies (of metal halides, carbonyls and RuO₄), all four methods put the way from the gaseous precursor to the film too far uphill, by a mean 1.6 to 1.9 eV a molecule (47% to 57% of the mean size). Their spread doesn't show this error, and how it's shared among the steps is unknown.", "That check is of clean faces. Among spectators only two values were checked, water's binding among O on Ru and CO's barrier to burning among O on Rh (with 0.44 of a layer, against the measured 0.5), and the mean absolute error was 0.18 eV (20% of the mean size) in rev-vdW-DF2, 0.33 (37%) in r²SCAN+rVV10, 0.18 (21%) in optB88-vdW and 0.27 (30%) in RPBE. These are too few for a pass.", "A lower arrangement may exist. A fragment that is no step's reactant has seldom had such a start.", "Of 161 random states and tops on covered faces, a search twice as long from another seed found one lower by over 0.1 eV for 29 (18%), by 1.12 eV at most, and only a higher one for 25. It found one for 1 of the 2 that had none.", "In 14 random cases with no spin in the narrower cells, VASP's r²SCAN+rVV10 gave the saddles' heights over their two ends within 0.008 eV of this program's on average (1.0% of their mean size), and 0.04 eV at worst."], "outcome": "The top is a saddle that was converged on DFT's forces, with a negative curvature along its mode. DFT relaxations from its two sides gave the structures before and after it. Those could stop at 0.05 eV/Å, so either may be a shelf and no true minimum.", "top_above_the_reactants_eV": {"covered": {"rev-vdW-DF2": 0.59, "r²SCAN+rVV10": 0.67, "optB88-vdW": 0.59, "RPBE": 0.65, "range": "0.08 eV, 13% of their mean size (0.08 eV without RPBE)"}}, "top_above_the_free_molecule_eV": {"covered": {"rev-vdW-DF2": -2.46, "r²SCAN+rVV10": -2.62, "optB88-vdW": -2.61, "RPBE": 1.35, "range": "3.97 eV, 176% of their mean size (0.16 eV without RPBE)", "signs": "differ, but only by RPBE's"}}, "entrance": "PET-MAD pressed the molecule through the layer onto the slab and lifted it off in several ways, and DFT relaxed only the highest point of the lowest one or two, with the height of its centre held and springs that keep its bonds from stretching far, which can raise it. A point whose layer then moved by over 0.8 Å is passed over, so the easiest way in may be lower. It lay 3.6 Å from the slab, and at -0.98 eV against the free molecule in rev-vdW-DF2. So no clear barrier over the gas was seen, but the potential may hide one further in.", "rates": {"about": "By transition-state theory, at kT/h over the highest in free energy of the top and the two sides, with no tunnelling, diffusion or count of equivalent paths. Where two fragments meet, a constant is per site, and is to be multiplied by both coverages. The adsorbate's atoms vibrate harmonically on a rigid slab, with imaginary modes and those under 50 cm⁻¹ raised to that, which understates the entropy of what is loosely bound. They leave out the layer's own vibrations and the entropy of its arrangements. The products apart have no energy here, so no rise to them is counted.", "°C": [200, 300, 400], "forward": {"rev-vdW-DF2_zero_point_change_to_the_top_eV": -0.08, "rev-vdW-DF2_prefactor_over_the_top_at_300_°C_per_s": "3.3e+13", "log10_rate_constant_per_s": {"rev-vdW-DF2": [8.1, 9.1, 9.8], "r²SCAN+rVV10": [7.1, 8.3, 9.1], "optB88-vdW": [8.0, 9.0, 9.7], "RPBE": [7.4, 8.5, 9.3], "range": [1.0, 0.8, 0.7], "range_without_RPBE": [1.0, 0.8, 0.7]}}, "from_the_gas": {"about": "Of an ideal gas that is trapped at every collision, and then either leaves or takes this step, on 15 sites a nm². It assumes a free way to where the path begins, which may be a ready hole in the layer, so the real chance may be orders of magnitude lower.", "collisions_per_site_and_s_at_10_Pa": [4900.0, 4400.0, 4100.0], "log10_chance_per_collision_if_the_way_in_is_free": {"rev-vdW-DF2": [0.0, 0.0, 0.0], "r²SCAN+rVV10": [0.0, 0.0, 0.0], "optB88-vdW": [0.0, 0.0, 0.0], "RPBE": [-24.7, -22.0, -20.0], "range": [24.7, 22.0, 20.0], "range_without_RPBE": [0.0, 0.0, 0.0]}}}, "in_rev-vdW-DF2": {"apart": {"Mo(N(CH3)2)4*": "Mo to 3 Mo; N to 1 Mo (×3)"}, "along_the_path": {"before": {"eV_against_the_top_on_the_structures_mesh": -0.58, "parting_Mo1–N24_Å": 2.1, "bonded": "Mo to 3 Mo; N to 1 Mo (×3)"}, "top": {"eV_against_the_top_on_the_structures_mesh": 0.0, "parting_Mo1–N24_Å": 2.69, "bonded": "Mo to 3 Mo; N to 1 Mo (×2); N to 2 Mo"}, "after": {"eV_against_the_top_on_the_structures_mesh": -0.33, "parting_Mo1–N24_Å": 3.31, "bonded": "Mo to 3 Mo; N to 1 Mo (×2); N to 2 Mo"}}, "at_the_top": {"bonds_to_the_slab_Å": {"Mo1–Mo(s)": [2.55, 2.78, 2.98], "N6–Mo(s)": [2.15], "N15–Mo(s)": [2.3], "N24–Mo(s)": [2.25, 2.33]}, "own_bonds_Å": {"Mo1–N6": 2.1, "C2–N6": 1.48, "N6–C7": 1.49, "Mo1–N15": 2.09, "C11–N15": 1.47, "N15–C16": 1.47, "C20–N24": 1.47, "N24–C25": 1.49, "Mo1–N33": 2.06, "C29–N33": 1.46, "N33–C34": 1.46}, "bader_charge_e": -0.34, "bader_charges_e": {"Mo1": 1.23, "C2": 0.3, "N6": -1.08, "C7": 0.27, "C11": 0.29, "N15": -1.1, "C16": 0.28, "C20": 0.29, "N24": -1.08, "C25": 0.29, "C29": 0.33, "N33": -1.06, "C34": 0.32}, "work_function_eV": {"the_layer_alone": 5.54, "with_it": 4.38}, "wavenumbers_cm-1": "134i 44 60 68 95 112 130 137 143 152 161 166 187 193 202 214 217 227 233 238 244 252 260 280 290 291 307 314 331 342 347 356 371 452 465 470 517 521 526 864 876 886 918 982 984 990 1018 1025 1042 1049 1049 1071 1078 1082 1085 1093 1097 1099 1112 1156 1165 1176 1209 1316 1335 1338 1356 1370 1376 1382 1385 1397 1400 1403 1412 1420 1421 1425 1431 1432 1437 1438 1442 1446 1456 1462 1467 2667 2764 2843 2850 2853 2861 2878 2886 2888 2906 2932 2935 2939 2956 2960 2978 3017 3019 3031 3055 3056 3062 3083 3085", "to_the_nearest_spectators_Å": ["H18–O(l) 2.16", "H8–O(l) 2.46", "H5–O(l) 2.50"], "structure_Å": "Mo1 0.00 0.00 1.82; C2 1.82 2.13 2.97; H3 1.50 1.96 4.00; H4 2.63 1.42 2.73; H5 2.22 3.15 2.89; N6 0.69 1.97 2.03; C7 -0.33 3.04 2.21; H8 -1.31 2.63 2.48; H9 0.00 3.76 2.98; H10 -0.47 3.60 1.27; C11 2.87 -0.98 1.56; H12 3.56 -1.75 1.17; H13 3.02 -0.90 2.66; H14 3.16 0.02 1.16; N15 1.49 -1.35 1.24; C16 1.29 -2.68 1.82; H17 1.70 -2.75 2.84; H18 0.24 -3.01 1.80; H19 1.86 -3.42 1.20; C20 -2.28 -1.94 2.14; H21 -3.17 -2.43 2.58; H22 -1.92 -2.59 1.32; H23 -1.51 -1.93 2.93; N24 -2.63 -0.58 1.67; C25 -3.25 0.13 2.82; H26 -4.23 -0.32 3.05; H27 -3.41 1.19 2.58; H28 -2.61 0.03 3.70; C29 -0.66 1.07 4.80; H30 -0.94 2.00 4.31; H31 0.14 1.28 5.54; H32 -1.54 0.73 5.39; N33 -0.24 0.03 3.86; C34 0.04 -1.17 4.63; H35 -0.85 -1.49 5.22; H36 0.33 -2.02 4.01; H37 0.85 -0.99 5.36; Mo(s) 0.65 -1.08 -0.88; Mo(s) -1.60 0.49 -0.11; Mo(s) 0.93 1.79 -0.10; Mo(s) -3.95 -0.68 -0.14; O(l) -0.74 -4.80 1.06; O(l) -3.15 3.12 0.92; O(l) 4.43 3.32 1.72"}}, "notes": ["On the clean face's lowest proposed path DFT found no saddle, as it only falls towards the products, so there is no top to compare.", "In RPBE the reactant lies above the free molecule at this structure, so barriers and rates from that state mean little there."], "doubts": ["Some of these results are doubtful; see the notes after them."], "notes_on_the_results": {"doubts": ["In rev-vdW-DF2 1 of 4 starts of Mo(N(CH3)2)4* on the clean face didn't stay as they were. The lowest of those became Mo(N(CH3)2)2* + 2 N(CH3)2*, 1.67 eV below the given state, which may be short-lived."]}, "run_times": ["a search for a fragment's layers with the learned potential PET-MAD (161 atoms): 7,889 s on 16 vCPUs (Intel Xeon).", "anneals by molecular dynamics, and relaxations with a learned potential, and not DFT (121 atoms): 131 s on one shared H100.", "relaxations with a learned potential, and not DFT (121 atoms): 2 s on one shared H100.", "rev-vdW-DF2 relaxation of a slab in our DFT code, 5 runs (121 atoms): 196 to 628 s each on 16 vCPUs (AMD EPYC, Intel Xeon).", "rev-vdW-DF2 single point on a slab in our DFT code, with a search for lower electronic states, 4 runs (121 to 158 atoms): 63 to 3,329 s each on 16 vCPUs (AMD EPYC, Intel Xeon).", "a search for a fragment's poses with the learned potential PET-MAD (136 atoms): 3,778 s on 16 vCPUs (Intel Xeon).", "a search for a step's saddles with the learned potential PET-MAD, 2 runs (136 to 158 atoms): 1,074 to 4,030 s each on 16 vCPUs (AMD EPYC, Intel Xeon).", "a search for a fragment's poses among spectators with the learned potential PET-MAD (158 atoms): 3,449 s on 16 vCPUs (Intel Xeon).", "rev-vdW-DF2 search for a saddle and its ends in our DFT code, with the learned potential PET-MAD choosing the steps (158 atoms): 3,045 s on 16 vCPUs (Intel Xeon).", "r²SCAN+rVV10 single point on a slab in our DFT code, with a search for lower electronic states, 2 runs (121 to 158 atoms): 292 to 920 s each on 16 vCPUs (AMD EPYC, Intel Xeon).", "optB88-vdW single point on a slab in our DFT code, with a search for lower electronic states, 2 runs (121 to 158 atoms): 130 to 170 s each on 16 vCPUs (Intel Xeon).", "RPBE single point on a slab in our DFT code, with a search for lower electronic states, 2 runs (121 to 158 atoms): 60 to 78 s each on 16 vCPUs (AMD EPYC).", "rev-vdW-DF2 force constants of an adsorbate by finite differences in our DFT code, 7 runs (158 atoms): 1,236 to 2,220 s each on 16 vCPUs (AMD EPYC, Intel Xeon)."]}